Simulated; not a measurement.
{"formula": "KGd(BH4)4", "space_group": "P2_1/c", "property": "band gap", "method": {"name": "HSE06, without phonons or spin–orbit coupling", "program": "dft", "known_error": "In our tests on crystals other than halides to which it gave 4 to 6 eV, HSE06 missed 14 measured band gaps by 0.4 eV on average, nearly always too narrow, and 28 edges of absorption by as much, either way."}, "notes": ["HSE06 with spin–orbit coupling isn't set up here for magnets.", "The remaining notes are on the crystal's structure and ground state.", "r²SCAN can choose the wrong magnetic order, or give one to a crystal that really has none."], "caution": "The crystal's structure or ground state is in some doubt; see the notes after the results.", "structure": {"cell": {"a": 8.562, "b": 6.861, "c": 8.269, "beta": 114.83}, "sites": [["K", "2a", 0, 0, 0], ["Gd", "2d", 0.5, 0, 0.5], ["B", "4e", 0.2232, 0.1943, 0.3591], ["B", "4e", 0.3333, 0.7085, 0.2451], ["H", "4e", 0.0917, 0.2828, 0.2808], ["H", "4e", 0.196, 0.4794, 0.8753], ["H", "4e", 0.182, 0.6848, 0.1553], ["H", "4e", 0.3103, 0.2557, 0.5092], ["H", "4e", 0.3139, 0.2027, 0.2769], ["H", "4e", 0.3648, 0.6972, 0.4046], ["H", "4e", 0.3831, 0.6344, 0.7125], ["H", "4e", 0.4181, 0.5764, 0.2219]], "relaxed_in": "r²SCAN", "starting_structure": "a calculated one from the Open Quantum Materials Database"}, "values": {"band_gap_eV": 5.84, "gap_type": "direct", "valence_top_at": "Γ", "conduction_bottom_at": "Γ", "least_direct_gap_eV": 5.84, "band_gap_with_spin_orbit_eV": null}, "ground_state": {"method": "r²SCAN", "program": "dft", "energy_above_hull_meV_per_atom": 13, "band_gap_eV": 4.17, "magnetic_order": "ferromagnetic", "kind_of_order_is_decided_in_this_method": false}, "notes_on_the_results": {"notes": ["Both edges belong to the majority spin.", "The remaining notes are on the crystal's structure and ground state.", "The crystal's relaxation moved far from the starting structure.", "The magnetic order is undecided, since the lowest states are too close to rank with confidence.", "The gap depends on the order: in r²SCAN and on the same k-points, another state, with opposed spins and no net moment, has a gap that is 0.11 eV wider."]}, "run_times": {"this_property": ["HSE06 single point with band energies (44 atoms, 18 k-points, bands at 7 k-points, spin-polarised): 59 s on 16 vCPUs (Intel Xeon)."]}}